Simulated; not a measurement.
{"material": "amorphous Ti₀.₉Ta₀.₁O₂.₀₅ on GaN", "family": "amorphous insulators on GaN and silicon carbide", "design": {"channel": "GaN", "host": "Ti", "guest": "Ta", "share": 0.1, "nitrogen": 0}, "what": "one cell of amorphous Ti₀.₉Ta₀.₁O₂.₀₅", "formula": "Ta4Ti31O72", "method": "Quenched from the melt with the learned potential PET-MAD, which also gave the vibrations, and relaxed with its cell in r²SCAN (our DFT code). The gap with vibrations is from one snapshot, so its difference from the gap at rest is noisy. A gap is at Γ. It passes over one filled level for every 20 anions, and up to as many empty ones that are spread over fewer than ten atoms. The number of empty levels that are passed over is 2 in r²SCAN, 2 in HSE06, and in dielectric-dependent PBE0 2 at rest and 0 in the snapshot. So those four gaps may not all end on the same level. With no empty level passed over in each, and the same filled ones, the gaps would be 3.48, 4.68, 5.25 and 4.86 eV. Our DFT code is version 0.2.0, and VASP is version 6.6.1, in our patched build r10. PET-MAD gives forces in two ways, as the gradient of its energy and by a quicker direct prediction, which needn't agree with it. This cell was quenched with the gradient, and the glasses in the method's own check against measurements with the direct forces. The optical permittivity is from r²SCAN in VASP.", "check_against_measurements": {"summary": "Barriers for holes were compared with 18 photoemission values from three groups, mostly of simple oxides on GaN. A change of insulator within one group's values was 0.63 eV off, against 1.03 eV for predicting no change, but among the metal oxides alone it was hardly better than predicting no change. Barriers for electrons failed the same check (1.6 eV off, no better than no change), and oxynitrides, the interface's own dipole and the other properties are unchecked.", "properties": {"barrier for holes": {"bar": "missed, with an error in a change of 0.63 eV, where 0.5 was allowed and predicting no change gives 1.03", "least_change_taken_as_resolved": "0.65 eV"}}, "failed": {"barrier for electrons": "an error in a change of 1.63 eV, against a bar of 0.50 and 1.60 for predicting no change"}}, "known_limit": "Against 12 measured cases on GaN and SiC, ten of this method's conduction edges were within about 0.8 eV, as often high as low. MgO's was about 3 eV too low, and that of an oxide of Al and Ti 1.5 eV too high. So a change in the barrier for electrons between insulators was no better than predicting none.", "caveats": ["By our own rule, a cell is partly crystallised if its cations' strongest Bragg peak is over half a perfect crystal's. Glassy ones have 0.15 to 0.4 of it, and some lie between.", "The hybrid's gaps of these glasses can miss those of real films by about 2 eV either way. Silica's is 9.9 eV against a measured 8.9 (Afanas'ev and Stesmans, 2000), and MgO's barriers on GaN are 2.3 eV for holes and 0.1 for electrons, against a measured 1.2 and 2.8 (Supardan and colleagues, 2019)."], "quench_ps": 13.8, "partly_crystallised": false, "density_g_cm3": 3.531, "optical_permittivity_zz": 4.351, "gap_ev": {"r2scan": 3.576, "hse06": 4.779, "dielectric_dependent_pbe0": 5.352, "dielectric_dependent_pbe0_with_vibrations": 4.855}, "cations": {"Ta": {"anions_around": 5.5, "median_bond_angstrom": 1.972}, "Ti": {"anions_around": 5.097, "median_bond_angstrom": 1.895}}, "largest_force_left_ev_angstrom": 0.045, "structure_from_learned_potential": {"lattice_angstrom": [[11.72, 0.0, 0.0], [0.0, 11.72, 0.0], [0.0, 0.0, 11.72]], "sites_fractional": [["Ti", 0.8319, 0.5106, 0.0582], ["Ti", 0.2739, 0.0849, 0.1681], ["Ta", 0.1099, 0.8674, 0.0232], ["O", 0.1205, 0.5858, 0.2851], ["O", 0.7503, 0.8463, 0.0752], ["Ti", 0.1026, 0.2513, 0.3317], ["O", 0.6551, 0.0204, 0.9777], ["Ti", 0.9969, 0.6838, 0.2467], ["O", 0.9886, 0.1905, 0.0086], ["O", 0.9506, 0.4911, 0.9746], ["O", 0.703, 0.2868, 0.7709], ["O", 0.9606, 0.5757, 0.775], ["O", 0.4489, 0.0994, 0.4477], ["O", 0.4274, 0.0936, 0.0711], ["O", 0.5368, 0.2685, 0.9455], ["O", 0.5548, 0.4154, 0.1389], ["O", 0.8923, 0.5909, 0.1854], ["O", 0.2432, 0.9277, 0.686], ["O", 0.9512, 0.9395, 0.985], ["Ti", 0.6188, 0.6121, 0.3582], ["O", 0.4034, 0.6219, 0.6972], ["Ti", 0.6805, 0.8932, 0.6684], ["O", 0.5091, 0.8483, 0.0823], ["O", 0.2583, 0.2157, 0.0641], ["O", 0.1417, 0.5495, 0.0469], ["Ti", 0.8409, 0.7446, 0.4792], ["Ti", 0.5603, 0.3338, 0.8009], ["Ti", 0.6509, 0.5727, 0.8858], ["O", 0.4018, 0.6671, 0.1248], ["Ta", 0.5, 0.9573, 0.3805], ["Ti", 0.7804, 0.1559, 0.7343], ["O", 0.6417, 0.1842, 0.1318], ["O", 0.0626, 0.2239, 0.4769], ["O", 0.455, 0.5682, 0.3308], ["O", 0.637, 0.2346, 0.5232], ["O", 0.6204, 0.6322, 0.1952], ["Ti", 0.9467, 0.2702, 0.1359], ["O", 0.3438, 0.6201, 0.9138], ["O", 0.1889, 0.3886, 0.3641], ["Ti", 0.7797, 0.9361, 0.9452], ["Ti", 0.0685, 0.5843, 0.9003], ["O", 0.9624, 0.7508, 0.3796], ["O", 0.2757, 0.8273, 0.0529], ["O", 0.8439, 0.0796, 0.8589], ["Ti", 0.1711, 0.5253, 0.4293], ["Ti", 0.9974, 0.0745, 0.9101], ["O", 0.2841, 0.7493, 0.3112], ["Ti", 0.6771, 0.3864, 0.5304], ["O", 0.1599, 0.9988, 0.1247], ["O", 0.3946, 0.848, 0.5065], ["Ti", 0.6404, 0.7415, 0.0824], ["O", 0.7251, 0.7223, 0.3835], ["O", 0.0698, 0.3554, 0.1807], ["O", 0.1435, 0.9873, 0.904], ["O", 0.6061, 0.9675, 0.5036], ["Ti", 0.3704, 0.2142, 0.9657], ["Ti", 0.387, 0.7077, 0.429], ["O", 0.6755, 0.476, 0.3999], ["O", 0.4533, 0.0182, 0.6692], ["O", 0.5937, 0.9999, 0.2597], ["O", 0.0428, 0.7939, 0.1498], ["O", 0.6727, 0.0568, 0.6854], ["O", 0.3639, 0.9696, 0.256], ["Ti", 0.0423, 0.2176, 0.6306], ["O", 0.7404, 0.8685, 0.8155], ["Ti", 0.3256, 0.2735, 0.7171], ["Ti", 0.5741, 0.0474, 0.1073], ["O", 0.3231, 0.4477, 0.1665], ["O", 0.3207, 0.1328, 0.8424], ["O", 0.4808, 0.2423, 0.6944], ["O", 0.816, 0.4052, 0.5962], ["O", 0.1784, 0.5275, 0.8108], ["Ti", 0.2065, 0.0488, 0.7651], ["O", 0.5774, 0.4562, 0.6215], ["Ti", 0.1733, 0.4762, 0.171], ["Ta", 0.9412, 0.4988, 0.6388], ["O", 0.0519, 0.1076, 0.7624], ["Ti", 0.452, 0.5323, 0.1829], ["O", 0.0891, 0.7403, 0.9238], ["Ti", 0.5479, 0.6175, 0.6514], ["O", 0.8093, 0.3547, 0.1238], ["O", 0.965, 0.1909, 0.2614], ["O", 0.3097, 0.4113, 0.6611], ["O", 0.7997, 0.8543, 0.5828], ["Ti", 0.4008, 0.8818, 0.6712], ["O", 0.4922, 0.7973, 0.3171], ["O", 0.8889, 0.1711, 0.6324], ["Ti", 0.3322, 0.5109, 0.7928], ["O", 0.5583, 0.6904, 0.9473], ["O", 0.8594, 0.6214, 0.5629], ["O", 0.5383, 0.6553, 0.499], ["O", 0.344, 0.3483, 0.8615], ["O", 0.2158, 0.1593, 0.2909], ["O", 0.0572, 0.5223, 0.5283], ["O", 0.5201, 0.4841, 0.8354], ["Ta", 0.4017, 0.7566, 0.9618], ["O", 0.6815, 0.6183, 0.7465], ["O", 0.0246, 0.3573, 0.6831], ["Ti", 0.6457, 0.3244, 0.0645], ["O", 0.7523, 0.6378, 0.9987], ["O", 0.3957, 0.8454, 0.8334], ["O", 0.2113, 0.1806, 0.6562], ["Ti", 0.5475, 0.1136, 0.5683], ["O", 0.5562, 0.7989, 0.6721], ["O", 0.7075, 0.4345, 0.9535], ["Ti", 0.3701, 0.8135, 0.2063], ["O", 0.2852, 0.6078, 0.4888]]}, "structure_after_r2scan": {"lattice_angstrom": [[11.778, 0.093, -0.188], [0.093, 11.366, 0.149], [-0.188, 0.149, 11.809]], "sites_fractional": [["Ti", 0.8348, 0.5219, 0.0729], ["Ti", 0.2809, 0.0954, 0.1639], ["Ta", 0.1046, 0.874, 0.0308], ["O", 0.1208, 0.5965, 0.2605], ["O", 0.7258, 0.8908, 0.0771], ["Ti", 0.0988, 0.2455, 0.3234], ["O", 0.6351, 0.0303, 0.9358], ["Ti", 0.9978, 0.692, 0.2564], ["O", 0.984, 0.1989, 0.9911], ["O", 0.9516, 0.5087, 0.9918], ["O", 0.6857, 0.2875, 0.7782], ["O", 0.9673, 0.5656, 0.7834], ["O", 0.468, 0.1154, 0.4302], ["O", 0.4383, 0.0876, 0.0586], ["O", 0.5295, 0.2882, 0.942], ["O", 0.5632, 0.4114, 0.1465], ["O", 0.8852, 0.601, 0.2003], ["O", 0.2334, 0.9088, 0.6995], ["O", 0.9431, 0.9438, 0.9778], ["Ti", 0.6226, 0.6186, 0.3701], ["O", 0.3884, 0.6295, 0.6941], ["Ti", 0.6783, 0.8826, 0.668], ["O", 0.5088, 0.8583, 0.084], ["O", 0.2757, 0.2287, 0.057], ["O", 0.16, 0.523, 0.0377], ["Ti", 0.8484, 0.7498, 0.485], ["Ti", 0.5453, 0.3463, 0.7834], ["Ti", 0.6588, 0.5883, 0.889], ["O", 0.4082, 0.6712, 0.1356], ["Ta", 0.5158, 0.9685, 0.3609], ["Ti", 0.7608, 0.1661, 0.7037], ["O", 0.6599, 0.1725, 0.1057], ["O", 0.0577, 0.2225, 0.4688], ["O", 0.4673, 0.5651, 0.3366], ["O", 0.6587, 0.2242, 0.5542], ["O", 0.6302, 0.6446, 0.2056], ["Ti", 0.9478, 0.2666, 0.1257], ["O", 0.3481, 0.6235, 0.9282], ["O", 0.1767, 0.3891, 0.3561], ["Ti", 0.7703, 0.9506, 0.9279], ["Ti", 0.079, 0.5807, 0.9113], ["O", 0.9668, 0.759, 0.3898], ["O", 0.2736, 0.8301, 0.0584], ["O", 0.8329, 0.0862, 0.8383], ["Ti", 0.2001, 0.4629, 0.4899], ["Ti", 0.985, 0.0783, 0.8961], ["O", 0.2809, 0.753, 0.3145], ["Ti", 0.681, 0.3855, 0.5462], ["O", 0.1659, 0.0079, 0.1257], ["O", 0.3677, 0.8217, 0.5261], ["Ti", 0.6472, 0.7497, 0.0884], ["O", 0.7242, 0.7344, 0.3964], ["O", 0.0664, 0.3525, 0.1784], ["O", 0.137, 0.9945, 0.9107], ["O", 0.5984, 0.9556, 0.5048], ["Ti", 0.384, 0.2072, 0.9599], ["Ti", 0.3841, 0.6987, 0.4356], ["O", 0.6827, 0.4771, 0.4157], ["O", 0.4318, 0.0173, 0.6491], ["O", 0.6132, 0.0029, 0.2519], ["O", 0.0326, 0.8102, 0.156], ["O", 0.6604, 0.0446, 0.6881], ["O", 0.3748, 0.9782, 0.2534], ["Ti", 0.0338, 0.201, 0.6206], ["O", 0.7406, 0.8561, 0.8168], ["Ti", 0.3213, 0.2577, 0.6972], ["Ti", 0.5929, 0.0285, 0.0826], ["O", 0.329, 0.444, 0.1883], ["O", 0.3169, 0.1356, 0.8352], ["O", 0.4748, 0.2364, 0.6763], ["O", 0.8137, 0.4015, 0.6208], ["O", 0.1847, 0.5334, 0.8065], ["Ti", 0.1998, 0.0384, 0.7687], ["O", 0.5703, 0.4465, 0.633], ["Ti", 0.1762, 0.4737, 0.183], ["Ta", 0.9496, 0.4942, 0.6478], ["O", 0.0424, 0.0869, 0.7487], ["Ti", 0.4561, 0.5257, 0.1918], ["O", 0.0918, 0.7395, 0.9379], ["Ti", 0.5423, 0.618, 0.665], ["O", 0.8128, 0.3568, 0.1249], ["O", 0.9704, 0.1751, 0.2468], ["O", 0.2783, 0.3755, 0.5998], ["O", 0.8033, 0.8555, 0.5912], ["Ti", 0.3883, 0.8717, 0.6727], ["O", 0.4897, 0.8002, 0.3306], ["O", 0.8804, 0.1607, 0.6178], ["Ti", 0.3363, 0.5315, 0.8071], ["O", 0.5591, 0.6952, 0.9589], ["O", 0.8659, 0.6165, 0.5642], ["O", 0.5392, 0.65, 0.5105], ["O", 0.3586, 0.3583, 0.8185], ["O", 0.2235, 0.165, 0.2858], ["O", 0.068, 0.5159, 0.5445], ["O", 0.5239, 0.508, 0.8281], ["Ta", 0.4042, 0.7692, 0.9731], ["O", 0.6861, 0.624, 0.745], ["O", 0.0236, 0.3382, 0.6857], ["Ti", 0.6482, 0.326, 0.059], ["O", 0.7574, 0.6606, 0.0058], ["O", 0.3983, 0.8545, 0.8417], ["O", 0.2037, 0.1591, 0.6495], ["Ti", 0.5393, 0.1055, 0.5682], ["O", 0.5472, 0.795, 0.6811], ["O", 0.7095, 0.4499, 0.961], ["Ti", 0.3653, 0.8128, 0.213], ["O", 0.2876, 0.5876, 0.4791]]}, "run_times": ["r²SCAN and HSE06 on the channel's crystal in our DFT code (4 atoms): 11 s on 16 vCPUs (Intel Xeon).", "melt and quench of the insulator on the channel with PET-MAD, 10 runs (287 atoms): 1,378 to 2,282 s each on 16 vCPUs (AMD EPYC).", "r²SCAN relaxation of the stack in our DFT code, 10 runs (377 atoms): 368 to 902 s each on 16 vCPUs (AMD EPYC, Intel Xeon).", "melt, quench and vibrations of the glass with PET-MAD, on its energy's gradient, 6 runs (107 atoms): 3,656 to 4,447 s each on 4 vCPUs (AMD EPYC).", "r²SCAN relaxation of the glass in our DFT code, 6 runs (107 atoms): 217 to 1,549 s each on 16 vCPUs (AMD EPYC, Intel Xeon).", "levels of the glass in our DFT code, once with HSE06 and twice with dielectric-dependent PBE0, 6 runs (107 atoms): 373 to 1,463 s each on 16 vCPUs (AMD EPYC, Intel Xeon)."]}